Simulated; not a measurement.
{"formula": "YNi2", "space_group": "Fd-3m", "property": "phonon spectrum", "method": {"name": "harmonic phonons by finite displacements in r²SCAN", "program": "The DFT code for the forces and phonopy 4.13 for the interpolation, with our own scripts for the force constants and sums", "known_error": "In our tests on crystals that r²SCAN makes metals without moments, the entropy at 298 K was typically 2% from the measured one and at worst 13% too low (13 crystals), the highest optical frequency at Γ, without any longitudinal shift, typically 4% and at worst 14% (14), and the zone's boundary wasn't tested."}, "notes": ["The force constants are from frozen waves at 6 distinct wavevectors, on a superlattice that is at least 14 Å across.", "The electrons are smeared by 0.15 eV, which weakens any anomaly that comes from the Fermi surface.", "The sums over the modes are given whether or not the crystal survives to each temperature, and leave out anharmonicity, thermal expansion and the electrons' part.", "The k-points can move a metal's low modes far: in our tests a denser mesh raised one by half in one metal, and made a large imaginary one real in another.", "An instability that the Fermi surface causes between the calculated wavevectors could be missed, as could a weak one to a uniform strain.", "The Debye temperature is that of a Debye spectrum with the same mean frequency, and can lie far from the usual one, which rests on the sound waves.", "The dispersion's lines are in the reciprocal axes of the conventional cell, and run from Γ up to the wave that doubles the primitive cell. A point with * is interpolated, which is least sure for the lowest branches, and can make a real mode imaginary."], "structure": {"origin_choice": 2, "cell": {"a": 7.122}, "sites": [["Y", "8a", 0.125, 0.125, 0.125], ["Ni", "16d", 0.5, 0.5, 0.5]], "relaxed_in": "r²SCAN", "starting_structure": "a calculated one from the Materials Project"}, "values": {"has_imaginary_modes": false, "highest_frequency_cm-1": 251, "optical_frequencies_at_gamma_cm-1": [129, 129, 129, 146, 146, 146, 184, 184, 184, 185, 185, 215, 215, 215, 251], "frequencies_at_zone_boundary_cm-1": {"L": [76, 76, 99, 99, 101, 145, 166, 166, 171, 171, 176, 183, 183, 188, 209, 217, 217, 240], "X": [78, 78, 121, 121, 137, 137, 142, 142, 166, 166, 184, 184, 193, 193, 207, 207, 229, 229]}, "dispersion_cm-1": {"(ζ, 0, 0)": {"ζ = 0": [0, 0, 0, 129, 129, 129, 146, 146, 146, 184, 184, 184, 185, 185, 215, 215, 215, 251], "ζ = 1/4*": [32, 32, 56, 128, 128, 133, 149, 149, 149, 173, 182, 182, 185, 191, 216, 216, 218, 250], "ζ = 1/2": [59, 59, 105, 121, 121, 144, 153, 154, 154, 156, 179, 179, 182, 194, 216, 216, 223, 246], "ζ = 3/4*": [75, 75, 117, 117, 135, 145, 147, 147, 159, 162, 175, 186, 186, 193, 211, 211, 225, 238], "ζ = 1": [78, 78, 121, 121, 137, 137, 142, 142, 166, 166, 184, 184, 193, 193, 207, 207, 229, 229]}, "(ζ, ζ, 0)": {"ζ = 0": [0, 0, 0, 129, 129, 129, 146, 146, 146, 184, 184, 184, 185, 185, 215, 215, 215, 251], "ζ = 1/4*": [36, 45, 81, 127, 127, 131, 147, 149, 155, 173, 174, 182, 185, 194, 214, 215, 221, 249], "ζ = 1/2": [65, 70, 119, 121, 123, 142, 144, 153, 166, 169, 171, 176, 193, 202, 207, 209, 223, 241], "ζ = 3/4*": [74, 78, 120, 120, 132, 139, 151, 153, 160, 166, 176, 189, 199, 199, 201, 206, 223, 232], "ζ = 1": [78, 78, 121, 121, 137, 137, 142, 142, 166, 166, 184, 184, 193, 193, 207, 207, 229, 229]}, "(ζ, ζ, ζ)": {"ζ = 0": [0, 0, 0, 129, 129, 129, 146, 146, 146, 184, 184, 184, 185, 185, 215, 215, 215, 251], "ζ = 1/8*": [25, 25, 52, 128, 128, 132, 147, 148, 148, 179, 179, 180, 189, 189, 215, 215, 218, 251], "ζ = 1/4*": [46, 46, 96, 121, 121, 137, 147, 155, 155, 174, 174, 177, 190, 190, 215, 215, 219, 248], "ζ = 3/8*": [65, 65, 106, 108, 108, 146, 155, 164, 164, 169, 169, 187, 187, 187, 214, 216, 216, 243], "ζ = 1/2": [76, 76, 99, 99, 101, 145, 166, 166, 171, 171, 176, 183, 183, 188, 209, 217, 217, 240]}}, "density_of_states": {"bin_width_cm-1": 20, "percent_of_modes": [0, 0, 2, 9, 0, 8, 11, 16, 16, 14, 13, 8, 2]}, "mean_frequency_cm-1": 160, "mean_frequency_by_element_cm-1": {"Y": 138, "Ni": 172}, "debye_temperature_of_the_mean_frequency_K": 308, "widest_gap_cm-1": 0, "zero_point_energy_meV_per_atom": 29.8, "vibrational_free_energy_meV_per_atom": {"50 K": 29, "100 K": 26, "200 K": 7, "298 K": -22, "600 K": -156, "1000 K": -394}, "vibrational_entropy_J_per_K_mol_atoms": {"50 K": 2.8, "100 K": 10.7, "200 K": 24.3, "298 K": 33.5, "600 K": 50.4, "1000 K": 63.0}, "isochoric_heat_capacity_J_per_K_mol_atoms": {"50 K": 6.6, "100 K": 16.2, "200 K": 22.2, "298 K": 23.6, "600 K": 24.6, "1000 K": 24.8}, "isochoric_specific_heat_at_298_K_J_per_g_K": 0.344, "mean_on_site_force_constant_N_per_m": {"Y": 114, "Ni": 108}, "rms_displacement_along_one_axis_at_298_K_Å": {"Y": 0.089, "Ni": 0.08}, "rms_displacement_along_one_axis_at_0_K_Å": {"Y": 0.041, "Ni": 0.043}}, "measured": ["Measured on YNi2 (F-43m): Debye temperature 295 K (polycrystal, calorimetric, Cp/T against T² below 4 K)."], "ground_state": {"method": "r²SCAN", "program": "dft", "energy_above_hull_meV_per_atom": 5, "magnetic_order": "none"}, "notes_on_the_results": {"notes": ["The zone's boundary is listed only where a wave doubles the cell. The softest mode there has 88% of its kinetic energy on Y and 12% on Ni, and moves the atoms mostly across the wavevector. Y moves furthest.", "The spectrum has no gap wider than 6 cm⁻¹."]}, "run_times": {"this_property": ["r²SCAN single point (6 atoms, 1,024 k-points): 8 s on 4 vCPUs (AMD EPYC).", "r²SCAN single point, 14 runs: from 20 s (6 atoms, 1,024 k-points) to 1.7 min (24 atoms, 256 k-points) on 16 vCPUs, summing to 14 min.", "phonopy, phonon spectrum and thermal properties from given force constants (6 atoms): 2 s on 4 vCPUs (AMD EPYC).", "phonopy, phonon density of states from given force constants (6 atoms): 2 s on 4 vCPUs (AMD EPYC).", "phonopy, phonon dispersion from given force constants (6 atoms): 2 s on 4 vCPUs (AMD EPYC).", "Together these used 3.9 vCPU-hours."]}}